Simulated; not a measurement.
{"formula": "CsYbS2", "space_group": "R-3m", "property": "surface energy and work function", "of": {"face": "(1 0 -1 4)", "termination": "S, with CsYb at 0.29 Å beneath it as cut"}, "method": {"name": "r²SCAN+rVV10 on a slab", "program": "dft", "known_error": "In our r²SCAN tests on four faces of Fe and Ni, work functions were 0.25 to 1.0 eV too low, and Fe's mean surface energy matched measurement; other magnets' are untested."}, "notes": ["The slab was started in the crystal's magnetic order, and no other was tried at the face.", "Its f electrons can settle in other orbitals than the crystal's, which isn't checked directly. In our tests that moved a metal's surface energy by about 0.1 J/m², and made an oxide's far too high.", "The surface stress is rough: in our test on one face of a metal, it went from 0.8 to 1.9 N/m with the mesh and the thickness.", "The moments are sizes, for each element's outermost atoms, however deep those lie. Each is within a sphere whose radius is about 0.4 of its atom's shortest bond, so a change in that bond at the face changes the value by that alone.", "The cut breaks 5.4 Cs–S (3.45 Å) and 5.4 Yb–S (2.73 Å) bonds per nm², for the two new faces together.", "The slab is bare and stoichiometric. A learned potential (PET-OMat) chose its cut and starting positions, from which r²SCAN+rVV10 relaxed it. A reconstruction may have been missed, and no other thickness was tried.", "The values leave out spin–orbit coupling.", "The remaining notes are on the crystal's structure and ground state.", "r²SCAN binds trivalent Yb too weakly, by about 0.6 eV for each Yb atom beyond its usual error, and divalent YbCl₂ by 0.4, in our tests against measurement. It also puts Yb's filled 4f levels too high, which narrows the gap of a compound of divalent Yb or closes it.", "r²SCAN+rVV10 can give a metal moments that are too large, or that the real one lacks, and can choose the wrong order."], "caution": "The crystal's structure or ground state is in some doubt; see the notes after the results.", "structure": {"cell": {"a": 4.036, "c": 23.775}, "sites": [["Cs", "3a", 0, 0, 0], ["Yb", "3b", 0, 0, 0.5], ["S", "6c", 0, 0, 0.2262]], "relaxed_in": "r²SCAN+rVV10", "starting_structure": "a calculated one from the Materials Project", "slab": {"atoms": 32, "thickness_A": 12.1, "surface_cell": {"a": 8.07, "b": 10.04, "gamma": 66.3}}}, "values": {"surface_energy_J_per_m2": 0.46, "work_function_eV": 4.34, "tensile_surface_stress_averaged_over_directions_N_per_m": 0.6, "outer_atoms_move_out_from_slab_middle_A": {"S": -0.01}, "moment_within_spheres_of_topmost_atoms_μB": {"Yb": 0.73}, "their_moment_within_spheres_in_the_crystal_μB": {"Yb": 0.77}}, "ground_state": {"method": "r²SCAN+rVV10", "program": "dft", "energy_above_hull_meV_per_atom": 0, "magnetic_order": "antiferromagnetic"}, "notes_on_the_results": {"notes": ["The remaining notes are on the crystal's structure and ground state.", "With an open 4f shell on Yb, the crystal may really have a gap: in our tests r²SCAN left none in NaYbS₂, to which HSE06 gave 2.2 eV."]}, "run_times": {"this_property": ["The learned potential PET-OMat, first guess at the structure, which DFT may not use (8 atoms): 8 s on 4 vCPUs (AMD EPYC).", "The learned potential PET-OMat, screening and relaxations of candidate slabs, 3 runs (at most 96 atoms): from 26 s (1 face) to 3.9 min (13 faces) on 16 vCPUs (AMD EPYC), summing to 5.2 min.", "r²SCAN+rVV10 relaxation in a fixed cell, 3 runs (32 atoms, spin-polarised, cell with vacuum): from 98 s (20 k-points, 4 steps) to 3.5 min (25 k-points, 8 steps) on 16 vCPUs, summing to 7.1 min.", "r²SCAN+rVV10 single point, 6 runs (spin-polarised): from 72 s (8 atoms, 924 k-points) to 4.1 min (32 atoms, 49 k-points, cell with vacuum) on 16 vCPUs, summing to 14 min.", "Together these used 7.0 vCPU-hours.", "These runs were for 3 cuts of its faces together."]}}